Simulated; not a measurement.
{"formula": "SrHfO3", "space_group": "Pnma", "property": "an insulator's quasiparticle gap, with spin–orbit coupling", "method": {"name": "G₀W₀ with spin–orbit coupling, starting from the crystal as relaxed in r²SCAN", "program": "dft", "run_in": "G₀W₀ with spin–orbit coupling", "as_run": ["G₀W₀ from r²SCAN, by the DFT code, on the structure that r²SCAN relaxed in the DFT code, with the screening's full dependence on frequency and without phonons. Each band edge is then moved as spin–orbit coupling moves it in r²SCAN."], "by_quantity": ["band gap, least direct gap: G₀W₀ from r²SCAN, plus r²SCAN's shift by spin–orbit coupling"], "in_general": "One step of many-body perturbation theory corrects the band edges, usually r²SCAN's. With elements beyond Ni, each then moves as spin–orbit coupling moves it in r²SCAN. Excitons and phonons are left out. On 23 heavy-atom crystals it missed measured gaps by 0.2 eV on average and 0.9 at worst, mostly too wide. Beyond those, CsF's was 0.8 too narrow. Copper's filled d levels make gaps about 1 eV too narrow, probably partly because our basis is incomplete. The DFT code calculates the quasiparticle levels, and r²SCAN's with and without the coupling. Our own scripts extrapolate the first in plane waves and k-points, interpolate them onto the crystal's denser bands, and add the coupling's effect.", "caveats": ["No parameter was fitted to measurement, but r²SCAN is G₀W₀'s usual start here because it came nearest to measured gaps in tests, which may have included this crystal."]}, "notes": ["G₀W₀ from r²SCAN, by the DFT code, on the structure that r²SCAN relaxed in the DFT code, with the screening's full dependence on frequency and without phonons. Each band edge is then moved as spin–orbit coupling moves it in r²SCAN."], "caution": "Some of these results are doubtful; see the notes after them.", "structure": {"cell": {"a": 5.798, "b": 8.164, "c": 5.768}, "sites": [["Sr", "4c", 0.0264, 0.25, 0.4943], ["Hf", "4a", 0, 0, 0], ["O", "4c", 0.4849, 0.25, 0.5694], ["O", "8d", 0.2176, 0.5365, 0.7175]], "relaxed_in": "r²SCAN", "starting_structure": "a calculated one from the Materials Project"}, "values": {"band_gap_by_G₀W₀_plus_r²SCAN's_shift_by_spin–orbit_coupling_in_eV": 6.47, "least_direct_gap_by_G₀W₀_plus_r²SCAN's_shift_by_spin–orbit_coupling_in_eV": 6.47, "excess_of_the_least_direct_gap_over_the_band_gap_by_G₀W₀_plus_r²SCAN's_shift_by_spin–orbit_coupling_in_eV": 0}, "notes_on_the_results": {"notes": ["Band gap in G₀W₀, with spin–orbit coupling: 6.47 eV, direct, at Γ. Other k-points, in another valley or along a flat band, lie so near an edge in energy that whether the gap is direct is too close to tell. Taken at face value, the valence band is 0.01 eV lower at the zone-boundary point k = (0.5, 0, 0.5) than at Γ. Here k is in the reciprocal axes of the conventional cell. Without the coupling the band gap is 6.54 eV. The steps and the error that follow are of that gap.", "In r²SCAN, G₀W₀'s two edge states lie 4.81 eV apart. With bare exact exchange in place of r²SCAN's exchange and correlation they would lie 14.8 eV apart, so screening takes back 8.3 eV. The quasiparticles' weights Z are 0.77 at the top and 0.83 at the bottom.", "Convergence: 27 k-points, with the screening and the empty bands cut off at 100 eV, give an unconverged 6.12 eV. Extrapolating the mesh, from 8 and 27 points, changes that by 0.00 eV. Extrapolating the basis, by runs with harder PAW files and cutoffs of up to 260 eV on a coarser mesh, and by a remainder that is fitted to higher cutoffs in small cells, changes it by +0.42 eV. An edge lies between the mesh's points, where the correction is interpolated. The numerical error is about ±0.09 eV, mostly from the basis."], "on_the_method": {"caveats": ["An edge lies between the mesh's points, where the correction is interpolated. The numerical error is about ±0.09 eV, mostly from the basis."], "uncertainty_of_the_calculation": {"band gap": "0.09 eV"}}}, "run_times": {"this_calculation": ["G₀W₀@r²SCAN quasiparticle energies with their ground state, 4 runs (20 atoms): from 12 s (2 k-points, 728 bands, 100 eV screening cutoff) to 49 s (2 k-points, 1,422 bands, 165 eV screening cutoff) on 4 vCPUs (AMD EPYC), summing to 2.0 min.", "G₀W₀@r²SCAN quasiparticle energies with their ground state, 2 runs (20 atoms): 21 s (3×3×3 k-mesh, 728 bands, 100 eV screening cutoff) and 39 s (2 k-points, 2,707 bands, 260 eV screening cutoff) on 16 vCPUs (AMD EPYC).", "r²SCAN single point with band energies (20 atoms, 36 k-points, bands at 8 k-points): 27 s on 4 vCPUs (AMD EPYC 7R43).", "r²SCAN+SOC single point with band energies (20 atoms, 36 k-points, with a search for the band edges over many further k-points): 23 s on 16 vCPUs (AMD EPYC).", "Together these used 32 vCPU-minutes."]}}